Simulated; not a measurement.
{"formula": "Nb3WRe", "space_group": "Cmcm", "property": "electric field gradients and quadrupole couplings", "method": {"name": "r²SCAN", "program": "dft", "known_error": "In our tests on 74 crystals, 83 quadrupole couplings of various elements lay typically 10% from the measured ones, and within 25% four times in five, though small ones can be far off."}, "notes": ["The gradients are for atoms at rest. Vzz is the tensor's principal value of largest size. A coupling is the size of eQVzz/h, for the isotope's tabulated quadrupole moment Q (Stone, IAEA, INDC(NDS)-0833, 2021). A site's number counts its element's sites in the structure's order. The gradients are calculated with harder PAW data than usual, which can change the gradients at elements other than Re by about a tenth.", "Spin–orbit coupling is left out, which can move the gradients at and beside W and Re. In our tests it moved some heavy elements' by next to nothing, and Bi's in Bi₂Se₃ by over half."], "caution": "Some of these results are doubtful; see the notes after them.", "values": {"sites": {"Nb1": {"Vzz_1e21_V_per_m2": -0.95, "asymmetry": 0.38, "isotope": "93Nb", "quadrupole_coupling_size_MHz": 7.37, "highest_NQR_line_MHz": 1.21}, "Nb2": {"Vzz_1e21_V_per_m2": -1.57, "asymmetry": 0.05, "isotope": "93Nb", "quadrupole_coupling_size_MHz": 12.1, "highest_NQR_line_MHz": 2.02}, "Nb3": {"Vzz_1e21_V_per_m2": 1.94, "asymmetry": 0.71, "isotope": "93Nb", "quadrupole_coupling_size_MHz": 15.0, "highest_NQR_line_MHz": 2.39}, "W": {"Vzz_1e21_V_per_m2": -2.24, "asymmetry": 0.04}, "Re": {"Vzz_1e21_V_per_m2": 0.2, "asymmetry": 0.21, "Vzz_axis": "along c", "isotope": "187Re", "quadrupole_coupling_size_MHz": 9.16, "highest_NQR_line_MHz": 2.73}}}, "structure": {"cell": {"a": 4.552, "b": 16.202, "c": 4.551}, "sites": [["Nb", "4c", 0, 0.0537, 0.25], ["Nb", "4c", 0, 0.2497, 0.25], ["Nb", "4c", 0, 0.446, 0.25], ["W", "4c", 0, 0.8498, 0.25], ["Re", "4c", 0, 0.6504, 0.25]], "relaxed_in": "r²SCAN", "starting_structure": "a calculated one from the Alexandria database"}, "ground_state": {"method": "r²SCAN", "program": "dft", "energy_above_hull_meV_per_atom": 4, "magnetic_order": "none"}, "notes_on_the_results": {"notes": ["At Re, a coarser mesh of k-points changes the gradient by 22%.", "By Löwdin's projections, Re's d orbitals hold 5.96 electrons, and dxy + dx²−y² − (dxz + dyz)/2 − dz² is +0.02, with z along the axis of Vzz. These counts move charge from anions to cations, so they compare only between sites with like neighbours, and to about 0.03 electron. A positive imbalance makes Vzz more positive, but uneven p orbitals, which aren't counted, often outweigh it.", "At Nb1, Nb2, Nb3 and W, a coarser mesh of k-points may change the gradient by up to a quarter, or by 0.04 × 10²¹ V/m² where it is small."]}, "run_times": {"this_property": ["r²SCAN single point with electric field gradients, 2 runs (10 atoms, 800 eV cutoff): 66 s (1,188 k-points) and 2.0 min (2,250 k-points) on 16 vCPUs (Intel Xeon).", "r²SCAN single point (10 atoms, 512 k-points): 38 s on 4 vCPUs (Intel Xeon).", "Together these used 52 vCPU-minutes."]}}